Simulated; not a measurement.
{"formula": "Zr3C2As", "space_group": "P6_3/mmc", "property": "electric field gradients and quadrupole couplings", "method": {"name": "r²SCAN", "program": "dft", "known_error": "In our tests on 74 crystals, 83 quadrupole couplings of various elements lay typically 10% from the measured ones, and within 25% four times in five, though small ones can be far off."}, "notes": ["The gradients are for atoms at rest. Vzz is the tensor's principal value of largest size. A coupling is the size of eQVzz/h, for the isotope's tabulated quadrupole moment Q (Stone, IAEA, INDC(NDS)-0833, 2021). A site's number counts its element's sites in the structure's order."], "caution": "Some of these results are doubtful; see the notes after them.", "values": {"sites": {"Zr1": {"Vzz_1e21_V_per_m2": -0.55, "asymmetry": 0.0, "isotope": "91Zr", "quadrupole_coupling_size_MHz": 2.36, "highest_NQR_line_MHz": 0.707}, "Zr2": {"Vzz_1e21_V_per_m2": 0.71, "asymmetry": 0.0, "isotope": "91Zr", "quadrupole_coupling_size_MHz": 3.04, "highest_NQR_line_MHz": 0.912}, "C": {"Vzz_1e21_V_per_m2": 0.3, "asymmetry": 0.0}, "As": {"Vzz_1e21_V_per_m2": -4.63, "asymmetry": 0.0, "Vzz_axis": "along c", "isotope": "75As", "quadrupole_coupling_size_MHz": 34.8, "highest_NQR_line_MHz": 17.4}}}, "structure": {"cell": {"a": 3.437, "c": 17.953}, "sites": [["Zr", "2a", 0, 0, 0], ["Zr", "4f", "1/3", "2/3", 0.1437], ["C", "4f", "1/3", "2/3", 0.5773], ["As", "2b", 0, 0, 0.25]], "relaxed_in": "r²SCAN", "starting_structure": "a calculated one from the Open Quantum Materials Database"}, "ground_state": {"method": "r²SCAN", "program": "dft", "energy_above_hull_meV_per_atom": 4, "magnetic_order": "none"}, "notes_on_the_results": {"notes": ["By Löwdin's projections, As's p orbital along the axis of Vzz holds 1.34 electrons, and the two across it 1.26 each on average. These counts move charge from anions to cations, so they compare only between sites with like neighbours, and to about 0.03 electron. In our tests an imbalance of under 0.2 electron followed the gradient poorly.", "At Zr1, Zr2 and C, a coarser mesh of k-points may change the gradient by up to a quarter, or by 0.04 × 10²¹ V/m² where it is small."]}, "run_times": {"this_property": ["r²SCAN single point with electric field gradients (12 atoms, 1,444 k-points): 11 s on 16 vCPUs (AMD EPYC).", "r²SCAN single point with electric field gradients (12 atoms, 588 k-points): 14 s on 4 vCPUs (AMD EPYC).", "r²SCAN single point (12 atoms, 588 k-points): 18 s on 4 vCPUs (AMD EPYC).", "Together these used 5.1 vCPU-minutes."]}}